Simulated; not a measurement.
{"formula": "V2CP", "space_group": "P6_3/mmc", "property": "Bader charges", "method": {"name": "r²SCAN, with Bader's analysis of the density", "program": "our DFT code", "known_error": "In our tests on over 100 crystals, our DFT code's and VASP's mean charges of an element differed by 0.01 e in the median, and by about 0.3 e at most, in perchlorates, where our DFT code's match a calculation with all the electrons."}, "notes": ["A Bader charge is not an oxidation state: in a salt it's usually smaller, and in an alloy it also counts how the atoms share the space.", "Our own script averages the atoms' charges, and gives any maximum of the density on a bond between two like atoms of a non-metal or metalloid to those atoms.", "Electrons between the atoms, as in an electride, count as an atom's unless the density has a maximum there."], "structure": {"cell": {"a": 3.068, "c": 10.817}, "sites": [["V", "4f", "1/3", "2/3", 0.5984], ["C", "2a", 0, 0, 0], ["P", "2c", "1/3", "2/3", 0.25]], "relaxed_in": "r²SCAN", "starting_structure": "a calculated one from the Materials Project"}, "values": {"mean_charges_e": {"V": 1.39, "C": -1.71, "P": -1.07}, "mean_basin_volumes_Å3": {"V": 8.2, "C": 10.9, "P": 16.6}}, "ground_state": {"method": "r²SCAN", "program": "our DFT code", "energy_above_hull_meV_per_atom": 0, "magnetic_order": "none"}, "run_times": {"this_property": ["Our DFT code, r²SCAN single point with Bader charges (8 atoms, 1,280 k-points): 12 s on 4 vCPUs (AMD EPYC)."]}}